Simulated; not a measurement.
{"formula": "Co2NiPtAl4", "space_group": "R-3m", "property": "Bader charges", "method": {"name": "r²SCAN, with Bader's analysis of the density", "program": "our DFT code", "known_error": "In our tests on over 100 crystals, our DFT code's and VASP's mean charges of an element differed by 0.01 e in the median, and by about 0.3 e at most, in perchlorates, where our DFT code's match a calculation with all the electrons."}, "notes": ["Sites are numbered by element in the order of the structure's list, and are given only where an element's atoms differ by 0.05 e or more.", "A Bader charge is not an oxidation state: in a salt it's usually smaller, and in an alloy it also counts how the atoms share the space.", "Our own script averages the atoms' charges, and gives any maximum of the density on a bond between two like atoms of a non-metal or metalloid to those atoms.", "Electrons between the atoms, as in an electride, count as an atom's unless the density has a maximum there.", "The values leave out spin–orbit coupling.", "The remaining notes are on the crystal's structure and ground state.", "r²SCAN puts the magnetic metals Cr, Fe and Co too low in energy beside many of their compounds, so one that has been made can seem unstable, most of all where that element is among its competing phases.", "r²SCAN can give a metal moments that are too large, or that the real one lacks, and can choose the wrong order."], "values": {"mean_charges_e": {"Co": -1.3, "Ni": -2.07, "Pt": -3.27, "Al": 1.99}, "charges_of_unlike_sites_e": {"Al1": 2.05, "Al2": 1.92}, "mean_basin_volumes_Å3": {"Co": 16.4, "Ni": 18.7, "Pt": 26.4, "Al": 5.4}}, "structure": {"cell": {"a": 4.124, "c": 20.251}, "sites": [["Co", "6c", 0, 0, 0.2508], ["Ni", "3a", 0, 0, 0], ["Pt", "3b", 0, 0, 0.5], ["Al", "6c", 0, 0, 0.1212], ["Al", "6c", 0, 0, 0.3721]], "relaxed_in": "r²SCAN", "starting_structure": "a calculated one from the Alexandria database"}, "ground_state": {"method": "r²SCAN", "program": "our DFT code", "energy_above_hull_meV_per_atom": 7, "magnetic_order": "ferromagnetic"}, "run_times": {"this_property": ["Our DFT code, r²SCAN single point with Bader charges (8 atoms, 864 k-points, spin-polarised): 81 s on 4 vCPUs (AMD EPYC)."]}}